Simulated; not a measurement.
{"formula": "KSc2F7", "space_group": "Cmmm", "property": "point defect", "of": {"defect": "K vacancy"}, "method": {"name": "HSE06 supercell at one k-point, with the atoms held where r²SCAN left them after a search in PBEsol, and corrected for its size", "program": "VASP 6.6.1, with our DFT code for the band gap and the permittivities, and pydefect 0.10.1 for the correction", "known_error": "This sort of defect wasn't checked systematically, but donors' levels deeper than 0.1 eV were 0.3 eV from measured ones on average, and anion vacancies' 0.5 eV; it binds localised holes less deeply than our study in r²SCAN, by up to 2 eV in the widest gaps."}, "notes": ["Charges from +3 to −1 were calculated, in a supercell of 60 atoms whose images lie 10.2 Å apart. There, at one mean-value k-point, away from Γ, VASP relaxed 14 defect structures with PBEsol, and then, with r²SCAN, the best at each charge that the defect held. A relaxation stops, often at its first step in the second functional, once it is predicted to gain under 4 meV more in the first or 8 meV in the second, and that gain is counted. One that runs out of steps may have up to 50 meV left. The size correction (after Kumagai and Oba) uses a static permittivity of 7.5 to 11.6 by axis.", "The remaining notes are on the crystal's structure and ground state.", "The gap of a halide in r²SCAN is typically 25 to 35% too narrow, by our tests."], "caution": "Some of these results are doubtful; see the notes after them.", "structure": {"cell": {"a": 6.525, "b": 10.59, "c": 4.043}, "sites": [["K", "2a", 0, 0, 0], ["Sc", "4j", 0, 0.3068, 0.5], ["F", "2c", 0.5, 0, 0.5], ["F", "4i", 0, 0.2968, 0], ["F", "8q", 0.1893, 0.1444, 0.5]], "relaxed_in": "r²SCAN", "starting_structure": "a calculated one from the Materials Project"}, "values": {"host_band_gap_eV": 8.34, "stable_charges": [0, -1], "further_charges_may_be_stable": true, "transition_levels": [{"charges": "0/-1", "above_valence_band_eV": 1.16, "below_conduction_band_eV": 7.19}]}, "ground_state": {"method": "r²SCAN", "program": "our DFT code", "energy_above_hull_meV_per_atom": 0, "magnetic_order": "none"}, "notes_on_the_results": {"notes": ["VASP then ran HSE06 on two of the defect's structures and on the perfect cell, with the atoms held. Those are the states that were stable in r²SCAN or might become so, and the hybrid hasn't tested any other charge. The valence-band top is the perfect cell's highest level, moved by r²SCAN's step from its k-point to the true top, and the gap of 8.3 eV is HSE06's by our DFT code.", "As the Fermi level rises through the gap, the defect's charge goes from 0 to −1. (0/−1) lies 1.16 eV above the valence-band top and 7.19 eV below the conduction-band bottom. No positive state was found to be stable in the gap (but no starting structure put a second hole into the first one's distortion).", "Counting from the valence-band top, the study from r²SCAN's energies, in the same gap, has (0/−1) at 2.54 eV. That study's energy at a charge of 0 isn't plain r²SCAN's, whose self-interaction tends to spread a carrier. The trapped hole's energy is taken from its orbital, as calculated in the same structure without that carrier.", "At a charge of −1, its 10 nearest F (at first 2.82 to 3.14 Å away) move about 0.1 Å outwards. At a charge of 0, with one unpaired electron and 96% of the atoms' spin on two F, its 10 nearest F (at first 2.82 to 3.14 Å away) move about 0.1 Å outwards.", "With self-interaction taken out, the study in r²SCAN traps a hole 2.54 eV from the valence-band top, at a charge of 0. Methods can differ by half an eV or more on such a carrier, even on one structure.", "HSE06 often makes so wide a gap too narrow, by a few tenths of an eV or, in the widest, by over 2 eV, so levels may lie further from one edge or both than is given, and one just inside the true gap may be missed."]}, "run_times": {"this_property": ["Our DFT code, r²SCAN single point (10 atoms, 72 k-points): 8 s on 4 vCPUs (Intel Xeon).", "Our DFT code, HSE06 single point with band energies (10 atoms, 45 k-points, bands at 3 k-points): 15 s on 16 vCPUs (Intel Xeon).", "Our DFT code, r²SCAN single point with band energies (10 atoms, 175 k-points, bands at 4 k-points): 14 s on 4 vCPUs (Intel Xeon).", "Our DFT code, r²SCAN DFPT Γ-point phonons, permittivity and Born charges with their ground state (10 atoms, 72 k-points, further k-points of its own for the field's response): 17 s on 16 vCPUs (AMD EPYC).", "pydefect, finite-size charge corrections, 19 runs: 2 to 3 s each on 4 vCPUs, summing to 44 s.", "Its runs, timed or not, include those on the perfect crystal, and the semilocal search for the defect's structures."]}}